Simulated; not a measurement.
{"formula": "Ag2PdF5", "space_group": "Immm", "property": "band gap and magnetic moments under pressure", "method": {"name": "r²SCAN, from cells of slightly less and more volume with the shape and atoms relaxed, at 0 K", "program": "dft", "known_error": "In our tests of r²SCAN on nine mostly stiff crystals without moments, the gap's dE/d ln V was on average 1.0 eV from the measured one and its dE/dP 7 meV per GPa, though a soft crystal's error per GPa can be many times that, and those tests say nothing of a magnet's slopes."}, "notes": ["The remaining notes are on the crystal's structure and ground state.", "r²SCAN can choose the wrong magnetic order, or give one to a crystal that really has none."], "caution": "Some of these results are doubtful; see the notes after them.", "values": {"gap_slope_with_pressure_meV_per_GPa": 0.6, "gap_slope_with_log_volume_eV": -0.04, "least_direct_gap_slope_with_log_volume_eV": -0.03, "log_moment_slope_with_log_volume": 0.28, "hydrostatic_bulk_modulus_GPa": 61.3}, "structure": {"cell": {"a": 4.191, "b": 5.411, "c": 9.954}, "sites": [["Ag", "4i", 0, 0, 0.3549], ["Pd", "2a", 0, 0, 0], ["F", "2b", 0, 0.5, 0.5], ["F", "8l", 0, 0.2535, 0.1412]], "relaxed_in": "r²SCAN", "starting_structure": "a calculated one from the Alexandria database"}, "ground_state": {"method": "r²SCAN", "program": "dft", "energy_above_hull_meV_per_atom": 7, "band_gap_eV": 0.75, "magnetic_order": "antiferromagnetic"}, "notes_on_the_results": {"notes": ["With 2% less and more volume (steps of 0.02 in ln V), and the shape and atoms relaxed, in the same magnetic order, the pressure changes by +1.30 and −1.15 GPa, which is a bulk modulus of 61.3 GPa. Each 1% of volume changes a by 0.13%, b by 0.36% and c by 0.51%.", "The r²SCAN gap changes by +1 meV when squeezed and by −1 meV when stretched, so dE/d ln V is −0.04 eV and dE/dP is 0.6 meV per GPa.", "The gap stays direct, so the least direct gap has nearly the same slope.", "The integral of the spin density's size, which is 0.08 μB per atom, changes by −0.59% when squeezed and by +0.55% when stretched, so d ln m/d ln V is 0.28.", "A slope of under 1 eV in the volume is within the method's error, so even its sign is unsure.", "The remaining notes are on the crystal's structure and ground state.", "The crystal's relaxation began in space group C2/m with 8 atoms in the primitive cell, and ended within 0.03 Å of the higher symmetry of space group Immm.", "The crystal lies 7 meV per atom above another structure of this formula, one from Alexandria in space group C2/c.", "Without a U, the gap in r²SCAN of a compound with moments on an open d shell can be several times too narrow."]}, "run_times": {"this_property": ["r²SCAN relaxation in a fixed cell, 11 runs (16 atoms, 168 k-points, spin-polarised): from 26 s (1 step) to 63 s (4 steps) on 16 vCPUs (AMD EPYC), summing to 8.2 min.", "r²SCAN single point with band energies, 3 runs (16 atoms, 168 k-points, bands at 96 k-points, spin-polarised): 28 to 31 s each on 16 vCPUs (AMD EPYC), summing to 89 s.", "Together these used 2.6 vCPU-hours."]}}